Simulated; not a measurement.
{"material": "amorphous Zr₀.₆Hf₀.₄O₂ on monolayer MoS₂", "family": "amorphous insulators on monolayer channels", "design": {"channel": "MoS2", "host": "Zr", "guest": "Hf", "share": 0.4, "nitrogen": 0}, "what": "one periodic stack of amorphous Zr₀.₆Hf₀.₄O₂ and monolayer MoS₂, with two interfaces", "formula": "Hf14Mo12Zr21H8O74S24", "method": "A stack is periodic, with one perfect trigonal prismatic sheet of 12 formula units between the two faces of a film of the insulator. The film was melted and quenched alone by the learned potential PET-MAD, with every mass set to 25 u, and four hydrogens on each face, which extra anions balance (two H₂O in an oxide). Restraints kept it within 21 Å, the anions apart, and each hydrogen on an anion near its face. That potential, with D3's dispersion, laid the sheet on the film and set the stack's height. Then r²SCAN+rVV10 relaxed its atoms for up to about eight steps at Γ, and r²SCAN at one other k-point lined up the sheet and the film's middle by the potentials at their atoms. The insulator's edges are medians over 6 cells of the glass alone, which PET-MAD quenched and r²SCAN relaxed. They are from PBE0 with 1/ε∞ of exact exchange, in one snapshot of PET-MAD's zero-point and 300 K vibrations. The sheet is cut from the 2H crystal, as r²SCAN+rVV10 relaxes that. Its edges are the free sheet's in HSE06, each moved as spin–orbit coupling moves r²SCAN's. The code is our DFT code, but for the crystal, the spin–orbit shifts and the glass's ε∞, which are VASP's.", "check_against_measurements": {"summary": "This method failed its check, against 20 barriers for holes by photoemission on MoS₂ and WS₂ of one or more layers. A change of insulator was 1.31 eV off (root mean square), where 0.5 was allowed and predicting no change gives 1.28. The values were 1.0 eV off, and the worst, one each of TiO₂ and ZnO, 2.5 eV. Three changes of channel on silica were 0.95 eV off, against 0.57. Six conduction edges by internal photoemission were from 0.4 eV too low to 1.4 eV too high. These figures are from before hydrogen was tethered to the anions in the melt. The channel's gap, which the barrier for electrons subtracts, is unchecked, as are the density, the permittivity and the bonds.", "properties": {}}, "caveats": ["The barriers rest on the dipoles of the film's faces, which the potential and the assumed amount of hydrogen set, and the standard errors leave that out. The potential feels no long-range field, and nothing keeps a film unpolarised. So a stack's barriers are for the film's middle, between faces whose own can differ by 2 eV. An insulator that is grown on a sheet may meet it quite differently, and its screening of the sheet's gap isn't included.", "A stack has a gap if r²SCAN gives it over 0.3 eV at its one k-point. The others are averaged in, and the mean is unsound if they are the majority.", "By our own rule, a cell is partly crystallised if its cations' strongest Bragg peak is over half a perfect crystal's. Glassy ones have 0.15 to 0.4 of it, and some lie between.", "The hybrid's gaps of these glasses can miss those of real films by about 2 eV either way. Silica's is 9.9 eV against a measured 8.9 (Afanas'ev and Stesmans, 2000).", "The quick quench leaves defects in some films, such as molecules of water, or silicon with under four anions."], "against_photoemission": "This very pair wasn't compared. In the check's ZrO₂ on monolayer MoS₂, the barrier for holes is 1.51 eV below one group's measured value. In the check's ZrO₂ on multilayer MoS₂, the barrier for holes is 0.23 eV above one group's measured value. Those two groups' measurements conflict by about 1.7 eV, once the calculated change with thickness is allowed for. This design may miss by another amount.", "this_stack": {"electron_barrier_ev": 2.952, "hole_barrier_ev": 0.593, "r2scan_gap_at_one_k_point_ev": 1.7}, "mean_of_all_stacks": {"electron_barrier_ev": 2.034, "hole_barrier_ev": 1.511, "percent_with_a_gap": 100.0}, "partly_crystallised": false, "strongest_bragg_peak_of_the_cations": 0.198, "closest_pair_across_without_hydrogen": {"atoms": "S–O", "angstrom": 2.78}, "hydrogens_on_no_anion": 0, "oxygens_with_two_or_more_hydrogens": 0, "quench_ps": 14.1, "structure_from_learned_potential": {"lattice_angstrom": [[11.0, 0.0, 0.0], [-5.5, 9.526, 0.0], [0.0, 0.0, 23.842]], "sites_fractional": [["Mo", 0.1681, 0.6882, 0.0606], ["S", 0.8348, 0.3544, 0.996], ["S", 0.8346, 0.3536, 0.1265], ["Mo", 0.335, 0.0209, 0.0607], ["S", 0.0007, 0.6866, 0.9957], ["S", 0.002, 0.6879, 0.1261], ["Mo", 0.167, 0.186, 0.061], ["S", 0.8354, 0.8528, 0.9952], ["S", 0.8358, 0.855, 0.1261], ["Mo", 0.3339, 0.5211, 0.062], ["S", 0.0015, 0.187, 0.9953], ["S", 0.9985, 0.1835, 0.1252], ["Mo", 0.5021, 0.8568, 0.0606], ["S", 0.168, 0.5206, 0.9961], ["S", 0.1676, 0.5228, 0.1262], ["Mo", 0.5018, 0.3541, 0.0615], ["S", 0.1683, 0.0207, 0.9956], ["S", 0.1681, 0.02, 0.1261], ["Mo", 0.6711, 0.6879, 0.0611], ["S", 0.3342, 0.3556, 0.9974], ["S", 0.3332, 0.353, 0.1268], ["Mo", 0.8339, 0.0189, 0.06], ["S", 0.5029, 0.6881, 0.9972], ["S", 0.504, 0.6911, 0.125], ["Mo", 0.6683, 0.1878, 0.0609], ["S", 0.3344, 0.8546, 0.9954], ["S", 0.3349, 0.855, 0.1258], ["Mo", 0.8347, 0.5205, 0.0613], ["S", 0.5017, 0.1882, 0.9958], ["S", 0.5014, 0.1868, 0.1263], ["Mo", 0.0012, 0.8535, 0.0608], ["S", 0.6682, 0.5201, 0.9963], ["S", 0.6688, 0.5213, 0.1267], ["Mo", 0.0007, 0.3533, 0.0612], ["S", 0.669, 0.0228, 0.9951], ["S", 0.6691, 0.0217, 0.1258], ["Hf", 0.7926, 0.1967, 0.5848], ["Hf", 0.6854, 0.5015, 0.4505], ["Zr", 0.9099, 0.212, 0.2776], ["Zr", 0.004, 0.5028, 0.4461], ["O", 0.7623, 0.0002, 0.4077], ["Zr", 0.7406, 0.8712, 0.4861], ["O", 0.4979, 0.8836, 0.8735], ["O", 0.217, 0.3439, 0.6535], ["O", 0.9818, 0.9889, 0.4789], ["Zr", 0.9558, 0.5053, 0.6963], ["O", 0.8469, 0.4069, 0.614], ["O", 0.4665, 0.2781, 0.6833], ["O", 0.1705, 0.1651, 0.5566], ["O", 0.01, 0.2721, 0.5785], ["Zr", 0.1987, 0.4941, 0.5924], ["O", 0.6583, 0.4949, 0.3669], ["O", 0.2567, 0.4127, 0.5226], ["O", 0.8506, 0.527, 0.4959], ["Zr", 0.4085, 0.0841, 0.4183], ["O", 0.0839, 0.2304, 0.3208], ["O", 0.5615, 0.2159, 0.8397], ["O", 0.5747, 0.7064, 0.3511], ["O", 0.0612, 0.3417, 0.2269], ["O", 0.2167, 0.5741, 0.4277], ["O", 0.3512, 0.3976, 0.3307], ["O", 0.5543, 0.1199, 0.7411], ["O", 0.1009, 0.5874, 0.6332], ["O", 0.7797, 0.1175, 0.7905], ["O", 0.3963, 0.3349, 0.7697], ["O", 0.9362, 0.8936, 0.3587], ["O", 0.732, 0.7217, 0.2703], ["O", 0.2545, 0.9452, 0.7337], ["Hf", 0.0527, 0.1475, 0.6361], ["O", 0.6938, 0.5002, 0.8051], ["O", 0.4573, 0.9073, 0.6653], ["O", 0.2158, 0.2448, 0.4383], ["O", 0.3663, 0.278, 0.8846], ["O", 0.3796, 0.5704, 0.8786], ["O", 0.5464, 0.7821, 0.462], ["O", 0.0587, 0.7939, 0.5171], ["O", 0.4195, 0.5524, 0.2418], ["O", 0.1725, 0.5514, 0.3215], ["O", 0.9824, 0.6688, 0.7411], ["O", 0.5917, 0.1197, 0.3749], ["Hf", 0.9755, 0.2068, 0.7628], ["O", 0.3265, 0.9753, 0.5933], ["O", 0.8358, 0.7863, 0.7126], ["O", 0.7904, 0.0108, 0.2744], ["O", 0.8476, 0.1399, 0.6652], ["O", 0.1075, 0.2686, 0.8251], ["O", 0.7947, 0.2959, 0.2923], ["O", 0.5137, 0.2842, 0.4513], ["Hf", 0.7337, 0.1606, 0.4422], ["Zr", 0.7783, 0.7572, 0.6281], ["Zr", 0.2225, 0.4356, 0.2799], ["O", 0.0095, 0.8797, 0.8038], ["Zr", 0.7593, 0.8821, 0.3388], ["Zr", 0.3105, 0.379, 0.8339], ["Hf", 0.5015, 0.7963, 0.6036], ["O", 0.7717, 0.5872, 0.5904], ["O", 0.7404, 0.4055, 0.7095], ["O", 0.5422, 0.8848, 0.7695], ["O", 0.517, 0.024, 0.4704], ["O", 0.0178, 0.3902, 0.7355], ["O", 0.6539, 0.8405, 0.665], ["Zr", 0.0053, 0.8364, 0.4266], ["O", 0.6078, 0.402, 0.2654], ["Zr", 0.8207, 0.6954, 0.7854], ["O", 0.0139, 0.7835, 0.6294], ["O", 0.6938, 0.7549, 0.825], ["Zr", 0.5098, 0.7259, 0.8179], ["Zr", 0.0649, 0.895, 0.7089], ["Hf", 0.3768, 0.6017, 0.4736], ["O", 0.3777, 0.602, 0.6454], ["Hf", 0.5752, 0.3206, 0.7654], ["Zr", 0.6472, 0.0027, 0.699], ["O", 0.0696, 0.5232, 0.528], ["O", 0.7103, 0.2439, 0.519], ["O", 0.1863, 0.0547, 0.6505], ["O", 0.3142, 0.0776, 0.5011], ["O", 0.4991, 0.2988, 0.5666], ["O", 0.3942, 0.5581, 0.7688], ["O", 0.9607, 0.291, 0.4436], ["O", 0.5958, 0.5457, 0.6656], ["Zr", 0.038, 0.1928, 0.4952], ["Hf", 0.6469, 0.3932, 0.6306], ["O", 0.4165, 0.2016, 0.3466], ["Zr", 0.3869, 0.0584, 0.6733], ["O", 0.348, 0.6767, 0.547], ["O", 0.0272, 0.0833, 0.7198], ["O", 0.6042, 0.9943, 0.5728], ["Hf", 0.5, 0.1048, 0.5444], ["Hf", 0.2278, 0.1932, 0.3615], ["O", 0.6576, 0.7692, 0.5631], ["O", 0.0122, 0.6677, 0.4057], ["Hf", 0.4027, 0.4599, 0.6946], ["O", 0.7842, 0.7231, 0.4515], ["Zr", 0.5593, 0.5507, 0.3073], ["O", 0.6068, 0.1798, 0.6279], ["O", 0.5039, 0.5034, 0.4771], ["O", 0.9356, 0.9552, 0.5998], ["Hf", 0.9685, 0.6142, 0.5676], ["O", 0.8208, 0.0856, 0.5131], ["Zr", 0.5884, 0.061, 0.8195], ["Zr", 0.6508, 0.3089, 0.3381], ["O", 0.201, 0.0005, 0.3951], ["Hf", 0.1421, 0.9645, 0.5661], ["Zr", 0.3666, 0.2998, 0.5072], ["O", 0.7824, 0.3651, 0.4097], ["H", 0.4541, 0.6186, 0.211], ["H", 0.202, 0.5788, 0.3617], ["H", 0.8021, 0.7297, 0.2445], ["H", 0.6326, 0.3928, 0.2277], ["H", 0.4646, 0.8742, 0.9117], ["H", 0.4387, 0.2527, 0.879], ["H", 0.0909, 0.895, 0.8245], ["H", 0.3947, 0.5834, 0.9187]]}, "structure_after_r2scan": {"lattice_angstrom": [[11.0, 0.0, 0.0], [-5.5, 9.526, 0.0], [0.0, 0.0, 23.842]], "sites_fractional": [["Mo", 0.1083, 0.7022, 0.0641], ["S", 0.7752, 0.3687, 0.9991], ["S", 0.7751, 0.3697, 0.1304], ["Mo", 0.2752, 0.0364, 0.0643], ["S", 0.9418, 0.7022, 0.9985], ["S", 0.9416, 0.7026, 0.1297], ["Mo", 0.107, 0.2017, 0.0643], ["S", 0.7754, 0.8681, 0.9979], ["S", 0.7749, 0.8686, 0.1295], ["Mo", 0.2734, 0.5344, 0.0648], ["S", 0.9411, 0.2022, 0.9985], ["S", 0.9376, 0.1982, 0.1294], ["Mo", 0.4414, 0.8705, 0.064], ["S", 0.1074, 0.5343, 0.999], ["S", 0.1079, 0.5359, 0.13], ["Mo", 0.4417, 0.369, 0.064], ["S", 0.1086, 0.0362, 0.9986], ["S", 0.1079, 0.0358, 0.1298], ["Mo", 0.6095, 0.702, 0.0638], ["S", 0.2738, 0.3685, 0.9992], ["S", 0.2746, 0.3676, 0.1296], ["Mo", 0.774, 0.0341, 0.0633], ["S", 0.441, 0.7019, 0.9996], ["S", 0.4424, 0.7039, 0.1287], ["Mo", 0.6085, 0.2028, 0.0649], ["S", 0.2744, 0.8698, 0.9985], ["S", 0.2749, 0.8694, 0.1296], ["Mo", 0.775, 0.5357, 0.0641], ["S", 0.4429, 0.2026, 0.9992], ["S", 0.4415, 0.2028, 0.1302], ["Mo", 0.9417, 0.8691, 0.064], ["S", 0.6084, 0.5349, 0.9982], ["S", 0.6086, 0.5357, 0.1295], ["Mo", 0.9412, 0.3682, 0.0647], ["S", 0.6082, 0.0375, 0.9986], ["S", 0.6087, 0.0354, 0.1298], ["Hf", 0.8137, 0.194, 0.5839], ["Hf", 0.7042, 0.4964, 0.4503], ["Zr", 0.9281, 0.2079, 0.2791], ["Zr", 0.0237, 0.4984, 0.4452], ["O", 0.7831, 0.9965, 0.406], ["Zr", 0.7606, 0.866, 0.4867], ["O", 0.5218, 0.8791, 0.8715], ["O", 0.233, 0.3374, 0.6525], ["O", 0.0012, 0.9847, 0.4768], ["Zr", 0.9731, 0.4993, 0.6955], ["O", 0.8648, 0.4021, 0.6131], ["O", 0.4815, 0.2758, 0.6821], ["O", 0.1896, 0.1591, 0.5549], ["O", 0.0295, 0.2669, 0.5766], ["Zr", 0.2165, 0.4886, 0.5909], ["O", 0.6754, 0.4894, 0.3669], ["O", 0.2766, 0.408, 0.5214], ["O", 0.8697, 0.5214, 0.4952], ["Zr", 0.4273, 0.0776, 0.4175], ["O", 0.1015, 0.2277, 0.3226], ["O", 0.578, 0.2124, 0.8389], ["O", 0.5897, 0.7013, 0.3472], ["O", 0.0804, 0.3322, 0.2269], ["O", 0.2376, 0.5688, 0.4269], ["O", 0.3708, 0.388, 0.3271], ["O", 0.5671, 0.1164, 0.7398], ["O", 0.1192, 0.5797, 0.6328], ["O", 0.7912, 0.1083, 0.7849], ["O", 0.4122, 0.3287, 0.7704], ["O", 0.9541, 0.8871, 0.357], ["O", 0.7566, 0.715, 0.27], ["O", 0.2711, 0.9415, 0.7326], ["Hf", 0.0715, 0.1405, 0.634], ["O", 0.7107, 0.4963, 0.8047], ["O", 0.4716, 0.901, 0.6638], ["O", 0.2371, 0.2403, 0.4369], ["O", 0.3815, 0.2883, 0.8881], ["O", 0.3908, 0.5708, 0.874], ["O", 0.5686, 0.7768, 0.4601], ["O", 0.0768, 0.7888, 0.5156], ["O", 0.4395, 0.5529, 0.2404], ["O", 0.1911, 0.5461, 0.3209], ["O", 0.9991, 0.6628, 0.7402], ["O", 0.6125, 0.1151, 0.3742], ["Hf", 0.9878, 0.1973, 0.7584], ["O", 0.3469, 0.9714, 0.5916], ["O", 0.8539, 0.7804, 0.7111], ["O", 0.8102, 0.0075, 0.2736], ["O", 0.8694, 0.138, 0.665], ["O", 0.1189, 0.2584, 0.8216], ["O", 0.8101, 0.2913, 0.2889], ["O", 0.5359, 0.2786, 0.4513], ["Hf", 0.7533, 0.1552, 0.4414], ["Zr", 0.7934, 0.7507, 0.6276], ["Zr", 0.2419, 0.4305, 0.2794], ["O", 0.0278, 0.8748, 0.8026], ["Zr", 0.7769, 0.8766, 0.3381], ["Zr", 0.3207, 0.3758, 0.8313], ["Hf", 0.5182, 0.7913, 0.6031], ["O", 0.7897, 0.582, 0.5896], ["O", 0.757, 0.3997, 0.7089], ["O", 0.5508, 0.8811, 0.7667], ["O", 0.5385, 0.0202, 0.4701], ["O", 0.0353, 0.3851, 0.735], ["O", 0.673, 0.8396, 0.6643], ["Zr", 0.0233, 0.8315, 0.4253], ["O", 0.6249, 0.3949, 0.2638], ["Zr", 0.8397, 0.6909, 0.7844], ["O", 0.035, 0.7782, 0.628], ["O", 0.7088, 0.7512, 0.8198], ["Zr", 0.5246, 0.7219, 0.8127], ["Zr", 0.0818, 0.8896, 0.707], ["Hf", 0.3977, 0.5982, 0.4732], ["O", 0.399, 0.5944, 0.6426], ["Hf", 0.5917, 0.3172, 0.7653], ["Zr", 0.6635, 0.0021, 0.6966], ["O", 0.0893, 0.5192, 0.5271], ["O", 0.7312, 0.2401, 0.5184], ["O", 0.2052, 0.0495, 0.6484], ["O", 0.334, 0.0731, 0.4996], ["O", 0.519, 0.2948, 0.5658], ["O", 0.4064, 0.5496, 0.7658], ["O", 0.9809, 0.2867, 0.443], ["O", 0.6152, 0.5421, 0.6653], ["Zr", 0.0573, 0.1883, 0.4938], ["Hf", 0.6649, 0.3892, 0.6302], ["O", 0.4374, 0.1972, 0.3472], ["Zr", 0.4036, 0.0544, 0.6722], ["O", 0.3664, 0.6736, 0.5456], ["O", 0.0446, 0.0747, 0.7173], ["O", 0.6261, 0.9912, 0.5732], ["Hf", 0.5208, 0.1015, 0.5435], ["Hf", 0.2456, 0.186, 0.3606], ["O", 0.6736, 0.7628, 0.5625], ["O", 0.0316, 0.663, 0.4048], ["Hf", 0.4194, 0.4512, 0.6928], ["O", 0.8027, 0.7174, 0.4506], ["Zr", 0.5791, 0.5441, 0.3062], ["O", 0.6253, 0.1747, 0.6281], ["O", 0.5231, 0.4979, 0.4764], ["O", 0.953, 0.9483, 0.5982], ["Hf", 0.9867, 0.609, 0.5668], ["O", 0.8399, 0.0804, 0.5117], ["Zr", 0.6031, 0.0567, 0.8177], ["Zr", 0.6701, 0.3035, 0.3381], ["O", 0.2192, 0.9951, 0.3936], ["Hf", 0.1628, 0.9591, 0.5643], ["Zr", 0.3855, 0.2943, 0.5063], ["O", 0.8043, 0.3606, 0.4082], ["H", 0.4735, 0.6417, 0.2219], ["H", 0.2208, 0.5725, 0.3614], ["H", 0.8374, 0.717, 0.2541], ["H", 0.6774, 0.3994, 0.2309], ["H", 0.4989, 0.8657, 0.9108], ["H", 0.4505, 0.259, 0.8823], ["H", 0.1124, 0.8921, 0.8213], ["H", 0.3981, 0.5855, 0.914]]}, "definitions": "The barrier for holes is the channel's valence edge less the insulator's, and that for electrons is the insulator's conduction edge less the channel's. By our own rule, the glass's valence edge passes over one filled level for every 20 anions, which in oxides usually puts it 0.2 to 0.7 eV under the highest, and with nitrogen can put it further. Its conduction edge passes over up to as many empty levels that are spread over fewer than ten atoms.", "run_times": ["r²SCAN and HSE06 on the channel in our DFT code, 2 runs (3 to 12 atoms): 8 to 30 s each on 16 vCPUs (AMD EPYC, Intel Xeon).", "melt, quench and vibrations of the glass with PET-MAD, 6 runs (99 atoms): 1,718 to 1,877 s each on 4 vCPUs (AMD EPYC).", "r²SCAN relaxation of the glass in our DFT code, 6 runs (99 atoms): 141 to 843 s each on 16 vCPUs (AMD EPYC, Intel Xeon).", "levels of the glass in our DFT code, once with HSE06 and twice with dielectric-dependent PBE0, 6 runs (99 atoms): 269 to 452 s each on 16 vCPUs (AMD EPYC).", "melt and quench of the film with PET-MAD, 16 runs (117 atoms): 1,356 to 2,166 s each on 4 vCPUs (AMD EPYC).", "relaxation of the sheet on the film with PET-MAD and D3, 16 runs (153 atoms): 486 to 615 s each on 4 vCPUs (AMD EPYC).", "r²SCAN+rVV10 relaxation of the stack in our DFT code, 16 runs (153 atoms): 66 to 171 s each on 16 vCPUs (AMD EPYC, Intel Xeon)."]}